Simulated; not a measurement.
{"step": "cyclo[C(CHCH)CHCHCHCH]* → CHCHCHCHCCHCH*", "face": "NiSi(010)", "about": "Part of a network of reactions for the thermal atomic layer deposition of NiSi on itself. The slab was cut from the crystal at rev-vdW-DF2's lattice (a = 5.156, b = 3.364, c = 5.600 Å), and is 6.7 Å thick, with its lowest 40% of atoms held and Ni and Si outermost. In rev-vdW-DF2 its surface energy is 16% above that of the lowest face that was tried, (111), at chemical potentials midway between those of the film's equilibria with its two neighbouring solids. In rev-vdW-DF2's tests of this slab with Cl, CO and an adatom, a finer k-mesh than the energies' moved an energy of adsorption by up to 0.01 eV (0.9%), a wider cell (where the site was the same) by 0.05 eV (3.9%), and more held layers by 0.03 eV (2.3%), where the percentages are of those energies' mean size. Large adsorbates in the wide cell also shift the top atoms sideways, by up to 0.5 Å, which those tests don't cover. ", "method": "Plane-wave PAW DFT in our DFT code. rev-vdW-DF2 made the structures and vibrations, from starts that learned potentials proposed, and r²SCAN+rVV10, optB88-vdW and RPBE are single points on those structures. optB88-vdW is close kin to rev-vdW-DF2, so their agreement shows little, and RPBE has no dispersion, so it binds large fragments too weakly. A star marks what is adsorbed. Each fragment is alone in its cell on a clean face, where a film that grows is crowded and rough. Energies are electronic, with no zero-point energy unless they say so. The slab is Ni40Si40, with its lowest 32 atoms held, in a cell of 1.16 nm² by 22.5 Å, with a dipole correction. Its k-mesh is 2×2 shifted for structures and 3×3 shifted for energies, which are extrapolated from a Gaussian smearing of 0.2 eV. Each energy had a search for lower electronic states. rev-vdW-DF2's also tested for a magnet, and the other methods have spin only where it found one. Wavenumbers are with the slab held still, so by the reduced mass the stretch of a bond to one of its atoms is too low, by up to about half where that atom is much the lighter. Reactants and products are each at their lowest found, and apart, from runs that aren't among those timed here. Atoms count as bonded within 1.22 times the sum of their covalent radii plus 0.1 Å, and hollows of different stacking aren't told apart.", "search": "The learned potential PET-MAD began 18 scans and 40 guesses with the bonds half made, and refined the lowest, which it also tried at 24 other places. Another learned potential climbed from 32 copies of the lowest tops. DFT tried 1 of the lowest paths, and a lower one may exist. Moves between sites and conformers are taken to be faster than the step. One calculator jumped between all these structures, which is the likely cause of any warning on its trajectory's energy.", "known_errors": ["Against 15 barriers of small molecules on Ru, Rh, Ir and NiAl, derived from measurements (three are those of functionals that match molecular beams, one of them RPBE), the mean absolute error was 0.41 eV (46% of the mean size) in rev-vdW-DF2, 0.50 (55%) in r²SCAN+rVV10, 0.35 (39%) in optB88-vdW and 0.16 (18%) in RPBE. On average rev-vdW-DF2 put the 7 from the gas 0.56 eV (77%) too low, the 5 splittings on the surface 0.29 eV (31%) too low and the 3 recombinations 0.28 eV (22%) too high. In rev-vdW-DF2, 29 differences between them of over 0.2 eV (0.87 on average) were 58% off, and 86% had the right sign. So rev-vdW-DF2 missed our pass mark (0.2 eV and 25%, with differences under 50% off and 85% right in sign). RPBE met it. Trends between faces are barely tested. No measured case had a halogen, a precursor or a large ligand, or was on Mo or a silicide.", "A random 162 steps were searched again on PET-MAD alone, about three times as hard and from another seed. In rev-vdW-DF2 its top was over 0.1 eV lower (about 14% of a typical barrier) in 24, and that much higher in 11. Only 10 of the lower ones were converged saddles that lead to the products, and those were at most 0.5 eV lower.", "As a test of the program alone, VASP made r²SCAN+rVV10 single points on the same structures for 1099 steps of smaller fragments without spin. Its barriers differed from our DFT code's by a mean 0.004 eV (0.6% of their mean size), and by at most 0.03."], "outcome": "The top is a saddle that was converged on DFT's forces, with a negative curvature along its mode. DFT relaxations from its two sides gave the structures before and after it. Those could stop at 0.05 eV/Å, so either may be a shelf and no true minimum.", "top_above_the_reactants_eV": {"rev-vdW-DF2": 1.14, "r²SCAN+rVV10": 1.2, "optB88-vdW": 1.1, "RPBE": 1.09, "range": "0.11 eV, 10% of their mean size (0.10 eV without RPBE)"}, "reaction_energy_eV": {"rev-vdW-DF2": 0.2, "r²SCAN+rVV10": 0.15, "optB88-vdW": -0.01, "RPBE": -0.05, "range": "0.25 eV, 244% of their mean size (0.21 eV without RPBE)", "signs": "differ, but only by RPBE's"}, "rates": {"about": "By transition-state theory, at kT/h over the highest in free energy of the top and the two sides, with no tunnelling, diffusion or count of equivalent paths. Where two fragments meet, a constant is per site, and is to be multiplied by both coverages. The adsorbate's atoms vibrate harmonically on a rigid slab, with imaginary modes and those under 50 cm⁻¹ raised to that, which understates the entropy of what is loosely bound.", "°C": [200, 300, 400], "forward": {"rev-vdW-DF2_zero_point_change_to_the_top_eV": -0.07, "rev-vdW-DF2_prefactor_over_the_top_at_300_°C_per_s": "1.4e+13", "log10_rate_constant_per_s": {"rev-vdW-DF2": [1.7, 3.7, 5.2], "r²SCAN+rVV10": [1.0, 3.2, 4.7], "optB88-vdW": [2.0, 4.0, 5.5], "RPBE": [2.2, 4.2, 5.6], "range": [1.2, 1.0, 0.9], "range_without_RPBE": [1.0, 0.8, 0.8]}}, "backward": {"rev-vdW-DF2_zero_point_change_to_the_top_eV": -0.02, "rev-vdW-DF2_prefactor_over_the_top_at_300_°C_per_s": "1.6e+12", "log10_rate_constant_per_s": {"rev-vdW-DF2": [2.4, 4.2, 5.4], "r²SCAN+rVV10": [1.2, 3.1, 4.5], "optB88-vdW": [0.5, 2.6, 4.0], "RPBE": [0.3, 2.4, 3.8], "range": [2.1, 1.8, 1.6], "range_without_RPBE": [1.9, 1.6, 1.4]}}}, "in_rev-vdW-DF2": {"apart": {"cyclo[C(CHCH)CHCHCHCH]*": "C to 1 Ni and 1 Si; C to 1 Ni (×3); C to 1 Si (×3)", "CHCHCHCHCCHCH*": "C to 1 Si (×4)"}, "along_the_path": {"before": {"eV_against_the_top_on_the_structures_mesh": -0.9, "parting_C5–C12_Å": 1.42, "bonded": "C to 1 Si (×3); C to 1 Ni (×3)"}, "top": {"eV_against_the_top_on_the_structures_mesh": 0.0, "parting_C5–C12_Å": 2.07, "bonded": "C to 1 Si (×3); C to 2 Ni; C to 1 Ni; C to 1 Ni and 1 Si"}, "after": {"eV_against_the_top_on_the_structures_mesh": -0.18, "parting_C5–C12_Å": 2.64, "bonded": "C to 1 Si (×3); C to 2 Ni; C to 1 Ni and 1 Si"}}, "at_the_top": {"bonds_to_the_slab_Å": {"C1–Si(s)": [1.88], "C5–Ni(s)": [1.94, 2.23], "C6–Ni(s)": [2.23], "C8–Si(s)": [1.95], "C10–Si(s)": [1.93], "C12–Si(s)": [1.96], "C12–Ni(s)": [2.08]}, "own_bonds_Å": {"C1–C3": 1.35, "C3–C5": 1.48, "C5–C6": 1.4, "C6–C8": 1.5, "C8–C10": 1.57, "C10–C12": 1.52}, "bader_charge_e": -2.64, "bader_charges_e": {"C1": -0.7, "C3": -0.02, "C5": -0.22, "C6": -0.11, "C8": -0.57, "C10": -0.57, "C12": -0.67}, "work_function_eV": {"clean": 5.01, "with_it": 4.14}, "d_band_centre_of_the_bonded_atoms_when_clean_eV": -1.77, "largest_move_of_a_slab_atom_Å": 0.23, "wavenumbers_cm-1": "244i 151 190 224 300 318 373 423 439 471 519 568 618 685 703 724 769 838 910 918 932 959 1001 1027 1048 1087 1126 1179 1201 1232 1264 1397 1521 2921 2965 2969 3020 3036 3084", "structure_Å": "C1 0.00 0.00 1.80; H2 0.94 -0.22 2.30; C3 -1.18 0.10 2.45; H4 -1.29 -0.05 3.53; C5 -2.36 0.53 1.67; C6 -3.03 1.72 2.00; H7 -2.62 2.37 2.77; C8 -4.49 1.82 1.65; H9 -5.05 2.41 2.38; C10 -5.08 0.37 1.51; H11 -5.74 0.18 2.38; C12 -4.01 -0.71 1.46; H13 -3.75 -1.16 2.43; Si(s) -0.31 0.34 -0.03; Ni(s) -2.57 -0.41 -0.02; Ni(s) -1.97 2.03 0.06; Si(s) -4.20 2.85 0.03; Si(s) -6.18 0.38 -0.07; Si(s) -4.07 -2.09 0.06"}}, "run_times": ["a search for a fragment's poses with the learned potential PET-MAD (93 atoms): 928 s on 16 vCPUs (Intel Xeon).", "a search for a step's saddles with the learned potential PET-MAD (93 atoms): 1,227 s on 16 vCPUs (AMD EPYC).", "rev-vdW-DF2 search for a saddle and its ends in our DFT code, with the learned potential PET-MAD choosing the steps (93 atoms): 983 s on 16 vCPUs (Intel Xeon).", "rev-vdW-DF2 relaxation of a slab in our DFT code (80 atoms): 40 s on 16 vCPUs (Intel Xeon).", "rev-vdW-DF2 single point on a slab in our DFT code, with a search for lower electronic states, 3 runs (80 to 93 atoms): 25 to 829 s each on 16 vCPUs (AMD EPYC, Intel Xeon).", "r²SCAN+rVV10 single point on a slab in our DFT code, with a search for lower electronic states, 2 runs (80 to 93 atoms): 243 to 701 s each on 16 vCPUs (Intel Xeon).", "optB88-vdW single point on a slab in our DFT code, with a search for lower electronic states, 2 runs (80 to 93 atoms): 48 to 148 s each on 16 vCPUs (Intel Xeon).", "RPBE single point on a slab in our DFT code, with a search for lower electronic states, 2 runs (80 to 93 atoms): 28 to 67 s each on 16 vCPUs (AMD EPYC, Intel Xeon).", "searches for saddles and their ends with a learned potential, and not DFT (93 atoms): 19 s on one shared H100.", "rev-vdW-DF2 force constants of an adsorbate by finite differences in our DFT code, 3 runs (93 atoms): 414 to 507 s each on 16 vCPUs (AMD EPYC)."]}